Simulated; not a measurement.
{"step": "Al(CH3CH(CH2)CH3)I* → AlI* + CH3CH(CH2)CH3*", "abbreviations": {"CH3CH(CH2)CH3": "isobutyl, C4H9"}, "face": "D0₂₃-ZrAl₃(110)", "about": "Part of a network of reactions for the thermal atomic layer deposition of ZrAl3 on itself. The slab was cut from the crystal at rev-vdW-DF2's lattice (a = 4.007, c = 17.296 Å), and is 8.6 Å thick, with its lowest 57% of atoms held and Al outermost. In rev-vdW-DF2 it had the lowest surface energy of 26 endings of 5 low-index faces that aren't polar, each in its smallest cell, at chemical potentials midway between those of the film's equilibria with its two neighbouring solids. In rev-vdW-DF2's tests of this slab with Cl, CO and an adatom, a finer k-mesh than the energies' moved an energy of adsorption by up to 0.03 eV (1.9%), a wider cell (where the site was the same) by 0.01 eV (0.7%), and more held layers by 0.05 eV (3.6%), where the percentages are of those energies' mean size. The film is taken to be this form of the crystal, though it may grow in another, or be amorphous.", "method": "Plane-wave PAW DFT in our DFT code. rev-vdW-DF2 made the structures and vibrations, from starts that learned potentials proposed, and r²SCAN+rVV10, optB88-vdW and RPBE are single points on those structures. optB88-vdW is close kin to rev-vdW-DF2, so their agreement shows little, and RPBE has no dispersion, so it binds large fragments too weakly. A star marks what is adsorbed. Each fragment is alone in its cell on a clean face, where a film that grows is crowded and rough. Energies are electronic, with no zero-point energy unless they say so. The slab is Al66Zr18, with its lowest 48 atoms held, in a cell of 1.47 nm² by 27.5 Å, with a dipole correction. Its k-mesh is 2×2 shifted for structures and 3×3 shifted for energies, which are extrapolated from a Gaussian smearing of 0.2 eV. Each energy had a search for lower electronic states. rev-vdW-DF2's also tested for a magnet, and the other methods have spin only where it found one. Wavenumbers are with the slab held still, so by the reduced mass the stretch of a bond to one of its atoms is too low, by up to about half where that atom is much the lighter. Reactants and products are each at their lowest found, and apart, from runs that aren't among those timed here. Atoms count as bonded within 1.22 times the sum of their covalent radii plus 0.1 Å, and hollows of different stacking aren't told apart.", "search": "The learned potential PET-MAD began 18 scans and 40 guesses with the bonds half made, and refined the lowest, which it also tried at 24 other places. Another learned potential climbed from 32 copies of the lowest tops. DFT tried 4 of the lowest paths, and a lower one may exist. Moves between sites and conformers are taken to be faster than the step. One calculator jumped between all these structures, which is the likely cause of any warning on its trajectory's energy.", "known_errors": ["Against 15 barriers of small molecules on Ru, Rh, Ir and NiAl, derived from measurements (three are those of functionals that match molecular beams, one of them RPBE), the mean absolute error was 0.41 eV (46% of the mean size) in rev-vdW-DF2, 0.50 (55%) in r²SCAN+rVV10, 0.35 (39%) in optB88-vdW and 0.16 (18%) in RPBE. On average rev-vdW-DF2 put the 7 from the gas 0.56 eV (77%) too low, the 5 splittings on the surface 0.29 eV (31%) too low and the 3 recombinations 0.28 eV (22%) too high. In rev-vdW-DF2, 29 differences between them of over 0.2 eV (0.87 on average) were 58% off, and 86% had the right sign. So rev-vdW-DF2 missed our pass mark (0.2 eV and 25%, with differences under 50% off and 85% right in sign). RPBE met it. Trends between faces are barely tested. No measured case had a halogen, a precursor or a large ligand, or was on Mo or a silicide.", "In all 26 whole reactions that were checked against tabulated enthalpies (of metal halides, carbonyls and RuO₄), all four methods put the way from the gaseous precursor to the film too far uphill, by a mean 1.6 to 1.9 eV a molecule (47% to 57% of the mean size). Their spread doesn't show this error, and how it's shared among the steps is unknown.", "A random 162 steps were searched again on PET-MAD alone, about three times as hard and from another seed. In rev-vdW-DF2 its top was over 0.1 eV lower (about 14% of a typical barrier) in 24, and that much higher in 11. Only 10 of the lower ones were converged saddles that lead to the products, and those were at most 0.5 eV lower.", "As a test of the program alone, VASP made r²SCAN+rVV10 single points on the same structures for 1099 steps of smaller fragments without spin. Its barriers differed from our DFT code's by a mean 0.004 eV (0.6% of their mean size), and by at most 0.03."], "outcome": "The top is a saddle that was converged on DFT's forces, with a negative curvature along its mode. DFT relaxations from its two sides gave the structures before and after it. Those could stop at 0.05 eV/Å, so either may be a shelf and no true minimum.", "top_above_the_reactants_eV": {"rev-vdW-DF2": 0.49, "r²SCAN+rVV10": 0.48, "optB88-vdW": 0.51, "RPBE": 0.52, "range": "0.04 eV, 8% of their mean size (0.03 eV without RPBE)"}, "reaction_energy_eV": {"rev-vdW-DF2": 0.43, "r²SCAN+rVV10": 0.41, "optB88-vdW": 0.43, "RPBE": 0.31, "range": "0.12 eV, 30% of their mean size (0.02 eV without RPBE)", "signs": "agree"}, "rates": {"about": "By transition-state theory, at kT/h over the highest in free energy of the top and the two sides, with no tunnelling, diffusion or count of equivalent paths. Where two fragments meet, a constant is per site, and is to be multiplied by both coverages. The adsorbate's atoms vibrate harmonically on a rigid slab, with imaginary modes and those under 50 cm⁻¹ raised to that, which understates the entropy of what is loosely bound.", "°C": [200, 300, 400], "forward": {"rev-vdW-DF2_zero_point_change_to_the_top_eV": -0.02, "rev-vdW-DF2_prefactor_over_the_top_at_300_°C_per_s": "1.6e+12", "log10_rate_constant_per_s": {"rev-vdW-DF2": [7.1, 8.0, 8.6], "r²SCAN+rVV10": [7.2, 8.1, 8.7], "optB88-vdW": [6.9, 7.9, 8.5], "RPBE": [6.9, 7.8, 8.5], "range": [0.3, 0.3, 0.2], "range_without_RPBE": [0.3, 0.2, 0.2]}}, "backward": {"rev-vdW-DF2_zero_point_change_to_the_top_eV": -0.01, "rev-vdW-DF2_prefactor_over_the_top_at_300_°C_per_s": "1.8e+12", "log10_rate_constant_per_s": {"rev-vdW-DF2": [11.7, 11.8, 11.9], "r²SCAN+rVV10": [11.5, 11.7, 11.8], "optB88-vdW": [11.5, 11.6, 11.7], "RPBE": [10.1, 10.5, 10.7], "range": [1.6, 1.3, 1.2], "range_without_RPBE": [0.2, 0.2, 0.2]}}}, "in_rev-vdW-DF2": {"apart": {"Al(CH3CH(CH2)CH3)I*": "Al to 4 Al and 1 Zr; I to 1 Al", "AlI*": "Al to 5 Al", "CH3CH(CH2)CH3*": "C to 1 Al"}, "along_the_path": {"before": {"eV_against_the_top_on_the_structures_mesh": -0.41, "parting_Al1–C2_Å": 2.0, "bonded": "Al to 4 Al and 1 Zr; I to 1 Al"}, "top": {"eV_against_the_top_on_the_structures_mesh": 0.0, "parting_Al1–C2_Å": 2.47, "bonded": "Al to 4 Al and 1 Zr; C to 1 Al"}, "after": {"eV_against_the_top_on_the_structures_mesh": -0.16, "parting_Al1–C2_Å": 3.68, "bonded": "Al to 3 Al and 1 Zr; C to 1 Al"}}, "at_the_top": {"bonds_to_the_slab_Å": {"Al1–Al(s)": [2.65, 2.87, 3.06, 3.16], "Al1–Zr(s)": [2.7], "C2–Al(s)": [2.14]}, "own_bonds_Å": {"Al1–C2": 2.47, "C2–C5": 1.54, "C5–C7": 1.53, "C5–C11": 1.53, "Al1–I15": 2.56}, "bader_charge_e": -0.84, "bader_charges_e": {"Al1": 0.68, "C2": -0.78, "C5": 0.08, "C7": 0.0, "C11": 0.02, "I15": -0.7}, "work_function_eV": {"clean": 4.21, "with_it": 4.15}, "d_band_centre_of_the_bonded_atoms_when_clean_eV": 1.24, "largest_move_of_a_slab_atom_Å": 0.19, "wavenumbers_cm-1": "38i 19 39 46 56 82 97 120 150 166 233 237 281 359 371 388 503 534 797 893 924 939 971 1044 1146 1153 1180 1276 1286 1344 1362 1372 1425 1436 1446 1449 2759 2819 2892 2908 2928 2972 2991 2995 3003", "structure_Å": "Al1 0.00 0.00 1.20; C2 2.18 -0.34 2.30; H3 2.76 -1.28 2.42; H4 1.30 -0.58 2.94; C5 2.93 0.83 2.97; H6 3.85 1.02 2.37; C7 2.11 2.11 2.99; H8 2.68 2.95 3.41; H9 1.80 2.41 1.97; H10 1.20 1.99 3.60; C11 3.38 0.45 4.39; H12 4.02 -0.45 4.38; H13 2.51 0.24 5.03; H14 3.96 1.27 4.85; I15 -1.62 0.18 3.17; Zr(s) -0.11 -0.04 -1.50; Al(s) 2.40 -0.52 0.18; Al(s) 0.38 -2.58 0.01; Al(s) -2.74 0.50 -0.30; Al(s) -0.70 2.57 -0.31"}}, "run_times": ["a search for a fragment's poses with the learned potential PET-MAD (99 atoms): 1,180 s on 16 vCPUs (Intel Xeon).", "a search for a step's saddles with the learned potential PET-MAD (99 atoms): 948 s on 16 vCPUs (AMD EPYC).", "rev-vdW-DF2 search for a saddle and its ends in our DFT code, with the learned potential PET-MAD choosing the steps, 2 runs (99 atoms): 520 to 1,049 s each on 16 vCPUs (AMD EPYC).", "rev-vdW-DF2 relaxation of a slab in our DFT code (84 atoms): 34 s on 16 vCPUs (Intel Xeon).", "rev-vdW-DF2 single point on a slab in our DFT code, with a search for lower electronic states, 3 runs (84 to 99 atoms): 20 to 343 s each on 16 vCPUs (AMD EPYC).", "r²SCAN+rVV10 single point on a slab in our DFT code, with a search for lower electronic states, 2 runs (84 to 99 atoms): 112 to 216 s each on 16 vCPUs (AMD EPYC, Intel Xeon).", "optB88-vdW single point on a slab in our DFT code, with a search for lower electronic states, 2 runs (84 to 99 atoms): 56 to 71 s each on 16 vCPUs (AMD EPYC).", "RPBE single point on a slab in our DFT code, with a search for lower electronic states, 2 runs (84 to 99 atoms): 30 to 35 s each on 16 vCPUs (AMD EPYC).", "searches for saddles and their ends with a learned potential, and not DFT (99 atoms): 34 s on one shared H100.", "rev-vdW-DF2 force constants of an adsorbate by finite differences in our DFT code, 3 runs (99 atoms): 351 to 1,047 s each on 16 vCPUs (AMD EPYC, Intel Xeon)."]}